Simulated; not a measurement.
{"series": "Capture at the levels of Si_N–Si_N in β-Si₃N₄", "what_changes": "the charge", "about": "These values are gathered from the members' own records, and the series may have further members that aren't given here. A pair of members is compared in the methods that have both. The methods disagree on it if two put it in opposite orders, each by more than any stated margin, and it's otherwise too close to tell if one is within that margin. Signs are counted likewise. A percentage is null where the mean size is within the margin. Agreement between methods doesn't show that they're right.", "quantities": [{"quantity": "the level above the valence band, in eV", "methods_and_checks": ["DFT, in supercells of 120 to 224 sites, with the screened hybrid HSE06, r²SCAN with 1/ε∞ of exact exchange (DD-r²SCAN), the middle-range hybrid HISS and plain r²SCAN. Each has its own band edges and its own curves, along the line between the two charges' minima. A small v is a vacancy. HSE06's levels passed their lab check, missing 55 measured ones, mostly in Si, Ge and GaN, by 0.13 eV on average (10% of the gap), while HISS's and r²SCAN's failed it. HSE06's differences within a host missed by 0.14 eV, nearly their own mean size, its only three in oxides were about 0.4 eV too shallow, and no gate oxide or silicon nitride was checked."], "members": [{"member": "(+2/+1)", "note": "It lies on site 1 of N's 2 kinds (3 Si at a mean 1.73 Å in the crystal) and site 1 of N's 2 kinds (3 Si at a mean 1.73 Å in the crystal). +1 is never the stable charge. Its own record has further notes.", "HSE06": 1.55, "DD-r²SCAN": 1.99, "HISS": 2.07, "r²SCAN": 0.72}, {"member": "(+1/0)", "note": "It lies on site 1 of N's 2 kinds (3 Si at a mean 1.73 Å in the crystal) and site 1 of N's 2 kinds (3 Si at a mean 1.73 Å in the crystal). +1 is never the stable charge.", "HSE06": 0.85, "DD-r²SCAN": 1.39, "HISS": 1.29, "r²SCAN": 0.34}, {"member": "(0/-1)", "note": "It lies on site 1 of N's 2 kinds (3 Si at a mean 1.73 Å in the crystal) and site 1 of N's 2 kinds (3 Si at a mean 1.73 Å in the crystal). -1 is never the stable charge. Its own record has further notes.", "HSE06": 5.38, "DD-r²SCAN": 6.02, "HISS": 6.13, "r²SCAN": 4.68}], "agreement": {"margin": 0.03, "all methods": {"on_each_member's_sign": {"agree": 3, "disagree": 0}, "on_each_pair's_order": {"agree": 3, "disagree": 0}}, "DD-r²SCAN against HSE06": {"on_each_member's_sign": {"agree": 3, "disagree": 0}, "on_each_pair's_order": {"agree": 3, "disagree": 0}, "mean_difference": 0.54, "mean_absolute_difference_as_percent_of_the_mean_size": 20.8, "mean_absolute_difference_in_changes_between_members_as_percent_of_their_mean_size": 4.4}, "HISS against HSE06": {"on_each_member's_sign": {"agree": 3, "disagree": 0}, "on_each_pair's_order": {"agree": 3, "disagree": 0}, "mean_difference": 0.57, "mean_absolute_difference_as_percent_of_the_mean_size": 22.0, "mean_absolute_difference_in_changes_between_members_as_percent_of_their_mean_size": 6.8}, "r²SCAN against HSE06": {"on_each_member's_sign": {"agree": 3, "disagree": 0}, "on_each_pair's_order": {"agree": 3, "disagree": 0}, "mean_difference": -0.68, "mean_absolute_difference_as_percent_of_the_mean_size": 26.2, "mean_absolute_difference_in_changes_between_members_as_percent_of_their_mean_size": 7.1}}}, {"quantity": "the mean of the two charges' relaxation energies, in eV", "methods_and_checks": ["DFT, in supercells of 120 to 224 sites, with the screened hybrid HSE06, r²SCAN with 1/ε∞ of exact exchange (DD-r²SCAN), the middle-range hybrid HISS and plain r²SCAN. Each has its own band edges and its own curves, along the line between the two charges' minima. A small v is a vacancy. These missed their lab check: 20 in HSE06, mostly in GaN, were too large by 0.17 eV on average (53% of their mean), as an offset and not a factor, though changes within a host were good to 28%."], "members": [{"member": "(+2/+1)", "note": "It lies on site 1 of N's 2 kinds (3 Si at a mean 1.73 Å in the crystal) and site 1 of N's 2 kinds (3 Si at a mean 1.73 Å in the crystal). +1 is never the stable charge. Its own record has further notes. r²SCAN's rests on an extended curve.", "HSE06": 1.96, "DD-r²SCAN": 2.1, "HISS": 2.19, "r²SCAN": 1.81}, {"member": "(+1/0)", "note": "It lies on site 1 of N's 2 kinds (3 Si at a mean 1.73 Å in the crystal) and site 1 of N's 2 kinds (3 Si at a mean 1.73 Å in the crystal). +1 is never the stable charge.", "HSE06": 0.61, "DD-r²SCAN": 0.65, "HISS": 0.68, "r²SCAN": 0.53}, {"member": "(0/-1)", "note": "It lies on site 1 of N's 2 kinds (3 Si at a mean 1.73 Å in the crystal) and site 1 of N's 2 kinds (3 Si at a mean 1.73 Å in the crystal). -1 is never the stable charge. Its own record has further notes.", "HSE06": 1.09, "DD-r²SCAN": 1.22, "HISS": 1.16, "r²SCAN": 1.13}], "agreement": {"margin": 0.03, "all methods": {"on_each_member's_sign": {"agree": 3, "disagree": 0}, "on_each_pair's_order": {"agree": 3, "disagree": 0}}, "DD-r²SCAN against HSE06": {"on_each_member's_sign": {"agree": 3, "disagree": 0}, "on_each_pair's_order": {"agree": 3, "disagree": 0}, "mean_difference": 0.103, "mean_absolute_difference_as_percent_of_the_mean_size": 8.5, "mean_absolute_difference_in_changes_between_members_as_percent_of_their_mean_size": 7.4}, "HISS against HSE06": {"on_each_member's_sign": {"agree": 3, "disagree": 0}, "on_each_pair's_order": {"agree": 3, "disagree": 0}, "mean_difference": 0.123, "mean_absolute_difference_as_percent_of_the_mean_size": 10.1, "mean_absolute_difference_in_changes_between_members_as_percent_of_their_mean_size": 11.9}, "r²SCAN against HSE06": {"on_each_member's_sign": {"agree": 3, "disagree": 0}, "on_each_pair's_order": {"agree": 3, "disagree": 0}, "mean_difference": -0.0633, "mean_absolute_difference_as_percent_of_the_mean_size": 7.4, "mean_absolute_difference_in_changes_between_members_as_percent_of_their_mean_size": 14.1}}}, {"quantity": "the classical barrier to capturing a hole, in eV, where the level is in the gap and the curves give one under 2.5", "methods_and_checks": ["DFT, in supercells of 120 to 224 sites, with the screened hybrid HSE06, r²SCAN with 1/ε∞ of exact exchange (DD-r²SCAN), the middle-range hybrid HISS and plain r²SCAN. Each has its own band edges and its own curves, along the line between the two charges' minima. A small v is a vacancy. These missed their lab check: half of 16 in HSE06 were 0.12 to 2.3 eV where the measured activation energy is under 0.09, so a high one doesn't show that the real capture is slow."], "members": [{"member": "(+2/+1)", "note": "It lies on site 1 of N's 2 kinds (3 Si at a mean 1.73 Å in the crystal) and site 1 of N's 2 kinds (3 Si at a mean 1.73 Å in the crystal). +1 is never the stable charge. Its own record has further notes.", "DD-r²SCAN": 0.01, "HISS": 0.02}, {"member": "(+1/0)", "note": "It lies on site 1 of N's 2 kinds (3 Si at a mean 1.73 Å in the crystal) and site 1 of N's 2 kinds (3 Si at a mean 1.73 Å in the crystal). +1 is never the stable charge.", "HSE06": 0.04, "r²SCAN": 0.01}, {"member": "(0/-1)", "note": "It lies on site 1 of N's 2 kinds (3 Si at a mean 1.73 Å in the crystal) and site 1 of N's 2 kinds (3 Si at a mean 1.73 Å in the crystal). -1 is never the stable charge. Its own record has further notes. HSE06's is over 2.5."}]}]}